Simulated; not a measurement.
{"formula": "CaF2", "space_group": "Fm-3m", "property": "the elastic constants, and the bulk, shear and Young's moduli", "method": {"name": "small strains, starting from the crystal as relaxed in AM05", "program": "VASP 6.6.1", "run_in": "AM05", "as_run": ["VASP strained the relaxed crystal, in AM05."], "in_general": "The cell is strained slightly along each independent direction, its atoms are relaxed, and the elastic constants are read from the stresses, in the ground state's own method and magnetic order. The moduli are Hill's means for a dense polycrystal at 0 K. They say how a perfect crystal gives at first, and nothing of when it yields or breaks. Our DFT code, VASP or ABINIT gives the forces and stresses, and our own scripts fit the constants to them. Outside our DFT code they also relax the atoms, and they correct VASP's stress for its cutoff."}, "notes": ["VASP strained the relaxed crystal, in AM05."], "structure": {"cell": {"a": 5.448}, "sites": [["Ca", "4a", 0, 0, 0], ["F", "8c", 0.25, 0.25, 0.25]], "relaxed_in": "AM05", "starting_structure": "a measured one from the Crystallography Open Database"}, "values": {"bulk_modulus_in_GPa": 81, "shear_modulus_in_GPa": 40, "Young's_modulus_in_GPa": 104}, "notes_on_the_results": {"notes": ["Elastic constants in GPa (atoms relaxed under strains of about 1%): C₁₁ = 160, C₁₂ = 41.4, C₄₄ = 30.9.", "A polycrystal, by Hill's mean: bulk modulus 81.1 GPa, shear modulus 40.3 GPa, Young's modulus 104 GPa, Poisson's ratio 0.29."]}, "run_times": {"this_calculation": ["The learned potential PET-OMat, finite-difference Hessian to precondition DFT's relaxation, 2 runs (3 atoms): 10 s each on 4 vCPUs (AMD EPYC).", "VASP, AM05 relaxation in a fixed cell for the elastic constants, 2 runs (3 atoms, 432 k-points): 20 s (2 steps) and 41 s (3 steps) on 16 vCPUs (AMD EPYC).", "Together these used 18 vCPU-minutes."]}}